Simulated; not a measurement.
{"formula": "BaP4O11", "space_group": "P2_1/c", "property": "lattice thermal conductivity", "of": {"temperature_K": 300}, "method": {"name": "the phonons' Boltzmann equation with three-phonon, four-phonon and isotope scattering, and wave-like tunnelling between branches, on forces from r²SCAN", "program": "The DFT code, phono3py 4.13 and FourPhonon 1.3, with our own scripts for the force constants", "known_error": "In our tests near 300 K, some in PBEsol, crystals that were too anharmonic for this method or had imaginary modes came out at 0.3 to 4 times the measured value."}, "notes": ["The crystal is taken as perfectly ordered, and any mixing of its elements on one kind of site, as in a solid solution, would usually lower the conductivity, and greatly if their masses differ widely.", "An element's sites are numbered in the order in which the structure lists them.", "Wavevectors q are in the reciprocal axes of the conventional cell.", "The remaining notes are on the crystal's structure and ground state.", "The gap in r²SCAN is typically 20 to 30% too narrow, by our tests."], "caution": "Some of these results are doubtful; see the notes after them.", "values": {"conductivity_W_per_m_K": null}, "structure": {"cell": {"a": 9.377, "b": 12.836, "c": 13.034, "beta": 133.67}, "sites": [["Ba", "4e", 0.0379, 0.0178, 0.2688], ["P", "4e", 0.3391, 0.2119, 0.9199], ["P", "4e", 0.3831, 0.6657, 0.6108], ["P", "4e", 0.3882, 0.6676, 0.2748], ["P", "4e", 0.4964, 0.0008, 0.6922], ["O", "4e", 0.1919, 0.2042, 0.3435], ["O", "4e", 0.2141, 0.6108, 0.4842], ["O", "4e", 0.2225, 0.6141, 0.2401], ["O", "4e", 0.306, 0.5187, 0.0467], ["O", "4e", 0.287, 0.1005, 0.8943], ["O", "4e", 0.3104, 0.7495, 0.6557], ["O", "4e", 0.3173, 0.5217, 0.7697], ["O", "4e", 0.4585, 0.0963, 0.7552], ["O", "4e", 0.4814, 0.2373, 0.089], ["O", "4e", 0.4592, 0.0967, 0.2071], ["O", "4e", 0.5057, 0.7352, 0.5966]], "relaxed_in": "r²SCAN", "starting_structure": "a calculated one from the Materials Project"}, "ground_state": {"method": "r²SCAN", "program": "dft", "energy_above_hull_meV_per_atom": 5, "magnetic_order": "none"}, "notes_on_the_results": {"notes": ["The conductivity isn't settled, since the calculation gives its phonons a mean width of 19.4% of their frequencies, counting none as over 100%, which is too wide for the method, whose limit is 8%. That width may be the method's error, since the crystal has stiff bonds, with phonons up to 1380 cm⁻¹, and where such bonds swing, as in a molecular ion, this method can overstate four-phonon scattering. Without four-phonon scattering, whose calculated rates are unsure once they are so high, the mean width would be 5.1%. The fitted force constants give no imaginary phonon.", "The solution itself came to 0.83 W/(m K), as a mean over directions. That and the figures below may be far off, and count as no values. In our tests, crystals that were too anharmonic mostly came out at 0.4 to 0.9 times their measured conductivities, but CuI at 4 times. The force constants were fitted to the forces in 70 randomly displaced supercells, with Born charges found by perturbation theory with r²SCAN.", "By direction, the solution came to 0.77 W/(m K) along a, 0.93 along b and 0.82 along c, and its principal values are 0.74, 0.82 and 0.93. The lowest lies 2° from the normal to b and c.", "The heat capacity is 1.48 MJ/(m³ K). In displacements as large as classical thermal motion's, the cubic forces are 13% of the harmonic ones. The strongest bonds set that figure, which says little of a loosely held atom. Over all the modes, most of which carry little heat, the phonons' widths are on average 19.4% of their frequencies, and would be 5.1% without four-phonon scattering. Four-phonon collisions make 35% of the scattering of those that carry the heat.", "Half of the heat is carried by phonons below 323 cm⁻¹, and nine tenths below 655, in a spectrum that reaches 1380 and whose widest gap runs from 1168 to 1301. Half is carried by free paths of over 0.63 nm, in modes that hold 7.3% of the heat capacity. Half is carried by phonons that are faster than 1.4 km/s, and half by those that live longer than 0.50 ps. These medians follow whichever modes still carry the heat, so more scattering can raise them.", "By frequency, in steps of 100 cm⁻¹ from zero, the shares of the heat are 26, 7, 11, 21, 18, 6, 5 and 3%, with 5% above 800. By branch, counted from the lowest at each wavevector, the first 6 carry 2, 6, 1, 1, 4 and 0%, and the other 186 together 85%.", "These are the 8 modes with the largest shares of the heat on this mesh of 45 wavevectors, each with its number of equivalent wavevectors, its frequency, speed and lifetime, and their joint share: branch 2 at q = (0, 1/3, 0), ×2, 22 cm⁻¹, 2.2 km/s, 4.0 ps, 4.4%; branch 5 at q = (1/5, 0, 0), ×2, 37 cm⁻¹, 2.2 km/s, 1.9 ps, 2.4%; branch 16 at q = (1/5, 1/3, 0), ×4, 64 cm⁻¹, 1.9 km/s, 1.3 ps, 1.2%; branch 1 at q = (1/5, 0, −1/3), ×2, 18 cm⁻¹, 2.4 km/s, 0.99 ps, 1.2%; branch 4 at q = (0, 1/3, 0), ×2, 28 cm⁻¹, 2.0 km/s, 0.85 ps, 0.8%; branch 2 at q = (0, 0, 1/3), ×2, 26 cm⁻¹, 1.4 km/s, 1.6 ps, 0.8%; branch 84 at q = (2/5, 1/3, −1/3), ×4, 354 cm⁻¹, 2.4 km/s, 0.61 ps, 0.8%; branch 84 at q = (1/5, 1/3, −2/3), ×4, 355 cm⁻¹, 2.5 km/s, 0.57 ps, 0.7%. The modes nearest Γ also stand for the longer waves that the mesh misses, so their shares, and those of the lowest frequencies, depend on the mesh. The four-phonon rates are sampled at random, so the lifetime and share of a mode that is scattered mostly that way can be far off.", "It would be 19% higher without four-phonon scattering, the same with one isotope of each element, and the same by relaxation times. Tunnelling between modes gives 84% of it, or 0.70 W/(m K), which is left out of the shares of the heat above. In grains of 100 nm, whose walls scatter every phonon, it is 0.83 W/(m K), or 100% as much. That includes 0.70 W/(m K) of tunnelling, which was calculated again with the walls' scattering added to the modes' widths. Of the heat in those grains, tunnelling aside, half is carried below 323 cm⁻¹ and nine tenths below 655, and the lowest three branches carry 9%. With tunnelling, the conductivity within such a grain is 0.77 W/(m K) along a, 0.93 along b and 0.82 along c. Tunnelling isn't calculated again for the mean values without four-phonon scattering and with one isotope of each element, but is held at 0.70 W/(m K).", "By the fitted force constants, the lowest optical mode at Γ is 14 cm⁻¹, with 56% of its kinetic energy on O (15% on O1), 22% on Ba and 22% on P; and the lowest mode of the waves that double the cell, at q = (1/2, 0, 0), is 16 cm⁻¹, with 74% of its kinetic energy on O (14% on O11 and 11% on O9), 14% on Ba and 13% on P. Under 40 cm⁻¹ the fit can be off by tens of cm⁻¹, and can hide a weak instability. A mode can be low because its atoms are heavy, so these shares needn't show which atom is held most loosely.", "At 300 K its phonons are strongly damped. Heat then also shifts their frequencies, which is left out, and can change the value by a third or more. The widths and the four-phonon share may be too high, and the conductivity too low, since the crystal has stiff bonds, with phonons up to 1380 cm⁻¹, and where such bonds swing, as in a molecular ion, this method can overstate four-phonon scattering.", "In its harmonic spectrum, by frozen waves, a mode at Γ or on the zone's boundary is too soft, beside the calculation's noise, to be sure of its frequency or that it's real.", "The remaining notes are on the crystal's structure and ground state.", "Learned potentials relaxed some other structures of this formula and put them higher, and DFT didn't calculate them, so one may still be lower."]}, "run_times": {"this_property": ["Drawing of randomly displaced supercells: 12 s on 4 vCPUs (Intel Xeon).", "r²SCAN single point, 74 runs: from 8 s (192 atoms, 1 k-point) to 65 s (320 atoms, 4 k-points) on 16 vCPUs (AMD EPYC), summing to 30 min.", "r²SCAN DFPT permittivity and Born charges with their ground state (64 atoms, 8 k-points, further k-points of its own for the field's response): 35 s on 16 vCPUs (AMD EPYC).", "phono3py and FourPhonon, phonon Boltzmann transport with three-phonon scattering and randomly sampled four-phonon processes, after a fit of force constants to given forces (64 atoms, 45 three-phonon q-points): 29 min on 32 vCPUs (AMD EPYC).", "Together these used 24 vCPU-hours."]}}